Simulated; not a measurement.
{"formula": "BiInO4", "space_group": "P2/c", "property": "dielectric response", "method": {"name": "r²SCAN perturbation theory, at 0 K", "program": "dft", "known_error": "In our tests against measurements, in r²SCAN, electronic permittivities were typically 5% off (81 crystals)."}, "notes": ["The remaining notes are on the crystal's structure and ground state.", "The gap of an oxide of Zn, Cd, In or tetravalent Sn in r²SCAN is often half the real one."], "caution": "Some of these results are doubtful; see the notes after them.", "structure": {"cell": {"a": 4.947, "b": 5.876, "c": 5.395, "beta": 91.66}, "sites": [["Bi", "2e", 0, 0.1746, 0.25], ["In", "2f", 0.5, 0.6725, 0.25], ["O", "4g", 0.2277, 0.0991, 0.9301], ["O", "4g", 0.2663, 0.3965, 0.4183]], "relaxed_in": "r²SCAN", "starting_structure": "a calculated one from the Open Quantum Materials Database"}, "values": {"static_permittivity": null, "electronic_permittivity": null, "ionic_permittivity": null, "refractive_index": null, "principal_refractive_indices": null, "birefringence": null, "reflectance_below_the_gap": null, "electronic_polarisability_Å3_per_formula_unit": null, "static_permittivity_tensor": null, "electronic_permittivity_tensor": null, "born_charges_e": null, "infrared_active_frequencies_cm-1": null, "permittivity_that_each_adds": null, "other_optical_frequencies_cm-1": null, "highest_polar_longitudinal_frequency_cm-1": null}, "ground_state": {"method": "r²SCAN", "program": "dft", "energy_above_hull_meV_per_atom": 28, "magnetic_order": "none"}, "notes_on_the_results": {"notes": ["The k-mesh may be coarse for the vibrations. It wasn't refined further, since a small error in their forces would change the static permittivity by under 4%.", "The numbers that follow are only as calculated, and are too unsure to count as results. In r²SCAN the least direct gap is only 0.25 eV, under our limit of 0.3 eV, below which the response to a field may not be converged.", "Electronic permittivity ε∞, with the ions held: 6.48 along b, and from 6.53 to 6.77 in the plane of a and c, with a mean of 6.59. Well below the gap and above the vibrations, the mean gives a refractive index of 2.567, and the birefringence is 0.058. The least direct gap is only 0.25 eV in r²SCAN, whose gaps are usually too narrow, and spin–orbit coupling is left out, so the electronic permittivity and the figures that follow from it may be far off.", "Born charges in e, as means over directions: Bi +4.81 (principal values +4.05, +4.97 and +5.41), In +3.81, O1 −2.15 (principal values −2.76, −2.48 and −1.22), O2 −2.16 (principal values −3.15, −2.08 and −1.24).", "Static permittivity, with the ions free and the cell held: 14.9 along b, and from 16.0 to 17.0 in the plane of a and c, with a mean of 16.0. Of the 9.38 that the ions add to the mean permittivity, 2.25 comes from the vibration at 172 cm⁻¹ (kinetic energy 79% O and 21% In), 1.38 from that at 231 cm⁻¹ (92% O) and 1.29 from that at 121 cm⁻¹ (79% O and 15% In). The polar vibrations' mean frequency, weighted by what each adds and taken over inverse squares, is 203 cm⁻¹.", "Optical vibrations at Γ, without the longitudinal shift, run from 105 to 666 cm⁻¹, and number 33. The lowest optical vibration's kinetic energy is 51% Bi and 43% In, and the highest one's 99% O. With the field that a long polar wave brings, the polar vibrations reach 639 cm⁻¹ at most, so the highest frequency is still the 666 of one that isn't polar."]}, "run_times": {"this_property": ["r²SCAN DFPT Γ-point phonons, permittivity and Born charges with their ground state (12 atoms, 240 k-points, further k-points of its own for the field's response): 3.4 min on 16 vCPUs (AMD EPYC)."]}}